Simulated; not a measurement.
{"formula": "MnScO3", "space_group": "P6_3cm", "property": "Bader charges", "method": {"name": "r²SCAN+U (U = 1.7 eV on Mn), with Bader's analysis of the density", "program": "our DFT code", "known_error": "In our tests on over 100 crystals, our DFT code's and VASP's mean charges of an element differed by 0.01 e in the median, and by about 0.3 e at most, in perchlorates, where our DFT code's match a calculation with all the electrons."}, "notes": ["A Bader charge is not an oxidation state: in a salt it's usually smaller, and in an alloy it also counts how the atoms share the space.", "Our own script averages the atoms' charges, and gives any maximum of the density on a bond between two like atoms of a non-metal or metalloid to those atoms.", "The remaining notes are on the crystal's structure and ground state.", "In our tests on oxides, the gap in r²SCAN with a U missed measured ones by 0.5 eV on average, and was about as often too wide as too narrow.", "r²SCAN+U can choose the wrong magnetic order, or give one to a crystal that really has none."], "structure": {"cell": {"a": 5.838, "c": 11.18}, "sites": [["Mn", "6c", 0.3331, 0, 0], ["Sc", "2a", 0, 0, 0.2247], ["Sc", "4b", "1/3", "2/3", 0.2703], ["O", "2a", 0, 0, 0.0319], ["O", "4b", "1/3", "2/3", 0.4736], ["O", "6c", 0.3017, 0, 0.832], ["O", "6c", 0.366, 0, 0.1671]], "relaxed_in": "r²SCAN+U (U = 1.7 eV on Mn)", "starting_structure": "a calculated one from the Materials Project"}, "values": {"mean_charges_e": {"Mn": 1.8, "Sc": 2.13, "O": -1.31}, "mean_basin_volumes_Å3": {"Mn": 8.7, "Sc": 8.4, "O": 12.6}}, "ground_state": {"method": "r²SCAN+U", "program": "our DFT code", "energy_above_hull_meV_per_atom": 0, "magnetic_order": "ferrimagnetic"}, "run_times": {"this_property": ["Our DFT code, r²SCAN+U single point with Bader charges (30 atoms, 192 k-points, spin-polarised): 85 s on 16 vCPUs (AMD EPYC)."]}}